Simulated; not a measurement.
{"fragment": "Ni(Me-amd)2", "formula": "NiC8H18N4", "covered_by": "Me-amd*, 2 in the cell, or 1.3 a nm²", "abbreviations": {"Me-amd": "N,N'-dimethylacetamidinate, C4H9N2"}, "face": "NiSi(111)", "about": "Part of a network of reactions for the thermal atomic layer deposition of NiSi on itself. The slab was cut from the crystal at rev-vdW-DF2's lattice (a = 5.156, b = 3.364, c = 5.600 Å), and is 8.2 Å thick, with its lowest 57% of atoms held and Ni and Si outermost. In rev-vdW-DF2 it had the lowest surface energy, by only 1 to 3%, of 39 endings of 9 low-index faces that aren't polar, each in its smallest cell, at chemical potentials midway between those of the film's equilibria with its two neighbouring solids. In rev-vdW-DF2's tests of this slab with Cl, CO and an adatom, a finer k-mesh than the energies' moved an energy of adsorption by up to 0.01 eV (0.8%), a wider cell (where the site was the same) by 0.009 eV (0.7%), and more held layers by 0.03 eV (2.3%), where the percentages are of those energies' mean size.", "method": "Plane-wave PAW DFT in our DFT code. rev-vdW-DF2 made the structures and vibrations, from starts that learned potentials proposed, and r²SCAN+rVV10, optB88-vdW and RPBE are single points on those structures. optB88-vdW is close kin to rev-vdW-DF2, so their agreement shows little. RPBE has no dispersion, so it binds large fragments too weakly, to the slab and to each other. A star marks what is adsorbed. Energies are electronic, with no zero-point energy unless they say so. PET-MAD ran with D3 dispersion. The slab is Ni56Si64, with its lowest 68 atoms held, in a cell of 1.54 nm² by 27.5 Å, with a dipole correction. Its k-mesh is 2×2 shifted for structures and 3×3 shifted for energies, which are extrapolated from a Gaussian smearing of 0.2 eV. Each energy had a search for lower electronic states. rev-vdW-DF2's also tested for a magnet, and the other methods have spin only where it found one. In a bond or a structure the slab's atoms are marked (s) and the layer's (l), and z is from the slab's highest atom under the layer alone. Atoms count as bonded within 1.22 times the sum of their covalent radii plus 0.1 Å, and hollows of different stacking aren't told apart. Wavenumbers are with the slab held still, so by the reduced mass the stretch of a bond to one of its atoms is too low, by up to about half where that atom is much the lighter. The layer is held still too, so the stretch of a heavy atom's bond to one of its light atoms can be several times too low. The layer's copies are spectators, and whatever the equation names is added to them. Every structure has that same count, which stay whole on the slab but are arranged anew, and its energy is taken against the layer alone, as its own search arranged it, which needn't be the lowest way. What is added can squeeze the spectators into the rest of a small cell, which can cost more than on a wide face at this coverage. Only a metal atom that is added, bare or in a complex, may bond to spectators, and not if one of its ligands is their like. Any other bond to one counts as another species, and so as another step. Whether such a layer would form, or last at a process's temperature, isn't tested here.", "the_layer_alone_in_rev-vdW-DF2": {"copies_by_their_bonds": {"N to 1 Si (×2)": 1, "C to 1 Si; N to 1 Si (×2)": 1}}, "known_errors": ["Against 9 binding energies of H, O and small molecules on Ru, Rh and Ir, derived from measurements, the mean absolute error was 0.33 eV (29% of the mean size) in rev-vdW-DF2, 0.49 (43%) in r²SCAN+rVV10, 0.33 (29%) in optB88-vdW and 0.29 (25%) in RPBE. In rev-vdW-DF2, all of them were too strong. RPBE's error is mostly that of NH₃ and two alkanes, which it binds too weakly or not at all. In rev-vdW-DF2, 7 differences between them of over 0.2 eV (0.61 on average) were 25% off, and 100% had the right sign. So rev-vdW-DF2 missed our pass mark (0.2 eV and 25%, with differences under 50% off and 85% right in sign). Trends between faces are barely tested. No measured case had a halogen, a precursor or a large ligand, or was on Mo or a compound.", "In all 26 whole reactions that were checked against tabulated enthalpies (of metal halides, carbonyls and RuO₄), all four methods put the way from the gaseous precursor to the film too far uphill, by a mean 1.6 to 1.9 eV a molecule (47% to 57% of the mean size). Their spread doesn't show this error, and how it's shared among the steps is unknown.", "That check is of clean faces. Among spectators only two values were checked, water's binding among O on Ru and CO's barrier to burning among O on Rh (with 0.44 of a layer, against the measured 0.5), and the mean absolute error was 0.18 eV (20% of the mean size) in rev-vdW-DF2, 0.33 (37%) in r²SCAN+rVV10, 0.18 (21%) in optB88-vdW and 0.27 (30%) in RPBE. These are too few for a pass.", "A lower arrangement may exist. A fragment that is no step's reactant has seldom had such a start.", "Of 161 random states and tops on covered faces, a search twice as long from another seed found one lower by over 0.1 eV for 29 (18%), by 1.12 eV at most, and only a higher one for 25. It found one for 1 of the 2 that had none.", "In 14 random cases with no spin in the narrower cells, VASP's r²SCAN+rVV10 gave the saddles' heights over their two ends within 0.008 eV of this program's on average (1.0% of their mean size), and 0.04 eV at worst."], "search": "The learned potential PET-MAD relaxed 112 starts, and then 64 changes to the lowest. The starts brought the free molecule down onto the layer or into a hole in it, or took its poses from the clean face, so a lower form may lie behind a barrier. Some were set aside, as it broke up (2 starts). Another learned potential relaxed the lowest again. DFT relaxed 4 of the proposed structures.", "reaction": "Ni(Me-amd)2(g) → Ni(Me-amd)2*", "its_energy_eV": {"covered": {"rev-vdW-DF2": -4.23, "r²SCAN+rVV10": -4.61, "optB88-vdW": -4.42, "RPBE": -1.1, "range": "3.51 eV, 98% of their mean size (0.38 eV without RPBE)", "signs": "agree"}, "clean": {"rev-vdW-DF2": -4.87, "r²SCAN+rVV10": -5.34, "optB88-vdW": -4.96, "RPBE": -2.36}}, "rise_from_the_clean_face_eV": {"rev-vdW-DF2": 0.65, "r²SCAN+rVV10": 0.73, "optB88-vdW": 0.54, "RPBE": 1.26, "range": "0.72 eV, 91% of their mean size (0.19 eV without RPBE)", "signs": "agree"}, "entrance": "PET-MAD pressed the molecule through the layer onto the slab and lifted it off in several ways, and DFT relaxed only the highest point of the lowest one or two, with the height of its centre held and springs that keep its bonds from stretching far, which can raise it. A point whose layer then moved by over 0.8 Å is passed over, so the easiest way in may be lower. It lay 3.8 Å from the slab, and at -0.56 eV against the free molecule in rev-vdW-DF2. So no clear barrier over the gas was seen, but the potential may hide one further in. The layer moved by up to 0.3 Å in that relaxation, so a point further in may lie higher.", "in_rev-vdW-DF2": {"bonded": "Ni to 3 Si; N to 1 Si (×2)", "bonded_on_the_clean_face": "Ni to 3 Si; N to 1 Si (×2)", "bonds_to_the_slab_Å": {"Ni1–Si(s)": [2.19, 2.26, 2.45], "N12–Si(s)": [1.88], "N27–Si(s)": [1.82]}, "own_bonds_Å": {"Ni1–N6": 1.95, "C2–N6": 1.45, "N6–C7": 1.31, "C7–C8": 1.51, "C7–N12": 1.35, "N12–C13": 1.46, "Ni1–N21": 1.99, "C17–N21": 1.46, "N21–C22": 1.3, "C22–C23": 1.52, "C22–N27": 1.39, "N27–C28": 1.47}, "bader_charge_e": -1.46, "bader_charges_e": {"Ni1": -0.0, "C2": 0.34, "N6": -1.11, "C7": 1.03, "C8": 0.01, "N12": -1.38, "C13": 0.32, "C17": 0.32, "N21": -1.12, "C22": 1.01, "C23": 0.01, "N27": -1.39, "C28": 0.32}, "work_function_eV": {"the_layer_alone": 3.46, "with_it": 2.72}, "to_the_nearest_spectators_Å": ["H4–H(l) 2.14", "H18–N(l) 2.48"], "structure_Å": "Ni1 0.00 0.00 0.94; C2 1.27 -1.52 3.15; H3 1.09 -1.32 4.22; H4 2.21 -2.08 3.05; H5 0.46 -2.16 2.77; N6 1.30 -0.30 2.37; C7 2.29 0.54 2.57; C8 3.29 0.31 3.67; H9 3.69 -0.71 3.58; H10 2.83 0.40 4.67; H11 4.14 1.00 3.61; N12 2.39 1.63 1.76; C13 3.08 2.80 2.29; H14 2.99 2.84 3.39; H15 2.60 3.70 1.87; H16 4.15 2.83 2.01; C17 -1.96 0.66 2.93; H18 -2.85 1.12 2.47; H19 -1.16 1.42 2.91; H20 -2.17 0.41 3.98; N21 -1.50 -0.49 2.16; C22 -2.06 -1.65 2.37; C23 -3.22 -1.78 3.34; H24 -2.88 -1.81 4.39; H25 -3.79 -2.69 3.13; H26 -3.89 -0.92 3.23; N27 -1.60 -2.81 1.77; C28 -1.73 -4.01 2.60; H29 -1.43 -3.80 3.64; H30 -1.05 -4.78 2.20; H31 -2.74 -4.44 2.59; Si(s) -1.51 0.61 -0.62; Si(s) 1.63 1.60 0.05; Si(s) 1.32 -1.10 -0.41; Si(s) -1.27 -3.13 0.00; H(l) 2.24 -4.19 3.43; N(l) -3.27 3.36 1.52"}, "run_times": ["a search for a fragment's layers with the learned potential PET-MAD (240 atoms): 5,788 s on 16 vCPUs (AMD EPYC).", "anneals by molecular dynamics, and relaxations with a learned potential, and not DFT (150 atoms): 118 s on one shared H100.", "relaxations with a learned potential, and not DFT, 2 runs (150 to 181 atoms): 2 s each on one shared H100.", "rev-vdW-DF2 relaxation of a slab in our DFT code, 8 runs (150 to 181 atoms): 253 to 714 s each on 16 vCPUs (AMD EPYC, Intel Xeon).", "rev-vdW-DF2 single point on a slab in our DFT code, with a search for lower electronic states, 4 runs (150 to 181 atoms): 94 to 1,162 s each on 16 vCPUs (AMD EPYC, Intel Xeon).", "a search for a fragment's poses with the learned potential PET-MAD (151 atoms): 2,340 s on 16 vCPUs (Intel Xeon).", "a search for a fragment's poses among spectators with the learned potential PET-MAD (181 atoms): 4,228 s on 16 vCPUs (Intel Xeon).", "r²SCAN+rVV10 single point on a slab in our DFT code, with a search for lower electronic states, 4 runs (150 to 181 atoms): 340 to 415 s each on 16 vCPUs (AMD EPYC).", "optB88-vdW single point on a slab in our DFT code, with a search for lower electronic states, 4 runs (150 to 181 atoms): 146 to 396 s each on 16 vCPUs (AMD EPYC, Intel Xeon).", "RPBE single point on a slab in our DFT code, with a search for lower electronic states, 4 runs (150 to 181 atoms): 85 to 108 s each on 16 vCPUs (AMD EPYC).", "rev-vdW-DF2 force constants of an adsorbate by finite differences in our DFT code, 6 runs (181 atoms): 962 to 1,722 s each on 16 vCPUs (AMD EPYC, Intel Xeon).", "rev-vdW-DF2 relaxation with a molecule's height held in our DFT code, with the learned potential PET-MAD choosing the steps, 2 runs (181 atoms): 660 to 1,379 s each on 16 vCPUs (AMD EPYC, Intel Xeon).", "a run of our DFT code that needed more memory, 2 runs (150 to 181 atoms): 370 to 721 s each on 16 vCPUs (AMD EPYC).", "rev-vdW-DF2 single point on a slab in our DFT code, with a search for lower electronic states, 2 runs (150 to 181 atoms): 787 to 950 s each on 32 vCPUs (Intel Xeon)."]}